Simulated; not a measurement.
{"formula": "LiNpSeS", "space_group": "R3m", "property": "relaxed structure and formation energy", "method": {"name": "r²SCAN", "program": "dft", "known_error": "On compounds of Pa to Cm in our tests, with or without rVV10, it missed over 50 measured formation enthalpies by 0.07 to 0.08 eV per atom and 147 volumes by 2.2% on average."}, "notes": ["A learned potential took the relaxation's first steps, and DFT finished it. No distortion of lower symmetry was looked for, except any that an order of spins or orbitals brings, so the crystal may be unstable against one.", "The hull is built from a list of measured and predicted phases of these elements, in the same method. Most of those were relaxed by a learned potential and then loosely by DFT, which in a few left the potential's cell as it was.", "In our tests the cohesive energies of Th to Cm missed by up to 1 eV per atom.", "The formation energy is relative to bcc Li, α-Np, trigonal Se and orthorhombic S₈.", "Our list of phases has no other structure of this formula, so none was compared.", "A partly filled 5f shell has several states in r²SCAN, and a calculation can end in one that is up to 0.1 eV per atom above the lowest, with another gap and another ranking of the magnetic orders.", "The moments on neptunium are the spins alone, without the orbital moment, which opposes the spin and is usually as large or larger. The real moments on neptunium, and their order, may be quite different, or they may vanish.", "Neptunium has no stable isotope, so this crystal is radioactive.", "r²SCAN can choose the wrong magnetic order, or give one to a crystal that really has none."], "caution": "Some of these results are doubtful; see the notes after them.", "values": {"formation_energy_eV_per_atom": -1.822, "energy_above_hull_meV_per_atom": 32, "cohesive_energy_eV_per_atom": 4.68, "band_gap_eV": 0.44, "gap_is_direct": false, "least_direct_gap_eV": 0.6, "density_g_per_cm3": 6.34, "volume_Å3_per_atom": 23.24, "magnetic_order": "ferromagnetic", "kind_of_order_is_decided_in_this_method": true, "net_moment_μB_per_formula_unit": 4.0, "dimensions_of_bonding": 3, "is_polar": true, "nearest_neighbours_Å": {"Li–Se": 2.8, "Np–S": 2.81}, "neighbours": {"Li": "3 Se at 2.80 Å and 3 S at 2.87 Å [LiSe₃S₃ octahedron, angles 87 to 94°]", "Np": "3 S at 2.81 Å and 3 Se at 2.95 Å [NpS₃Se₃ octahedron]", "Se": "3 Li at 2.80 Å and 3 Np at 2.95 Å", "S": "3 Np at 2.81 Å and 3 Li at 2.87 Å"}, "shortest_distances_of_other_pairs_Å": {"Li–Np": 3.92}, "lowest_mixture_of_other_formulas": [{"formula": "Np2S3", "space_group": "Pnma", "share_of_atoms": 0.417, "formation_energy_eV_per_atom": -2.181, "structure_is_from": "the Materials Project"}, {"formula": "Li2Se", "space_group": "Fm-3m", "share_of_atoms": 0.375, "formation_energy_eV_per_atom": -1.429, "structure_is_from": "the Materials Project"}, {"formula": "Np2Se3", "space_group": "Pnma", "share_of_atoms": 0.208, "formation_energy_eV_per_atom": -1.964, "structure_is_by_analogy": true}], "energy_above_that_mixture_meV_per_atom": 32}, "structure": {"cell": {"a": 4.111, "c": 19.055}, "sites": [["Li", "3a", 0, 0, 0], ["Np", "3a", 0, 0, 0.497], ["Se", "3a", 0, 0, 0.2554], ["S", "3a", 0, 0, 0.7516]], "relaxed_in": "r²SCAN", "before_relaxation": {"source": "a calculated one from the Alexandria database", "left_out_as_compressed": true, "compared_with": "the relaxed cell, which is over 3% larger"}}, "notes_on_the_results": {"notes": ["Through its 3 Se and 3 S, Li shares edges with 6 Li and 6 Np, and corners with 6 Np. Through its 3 Se and 3 S, Np shares edges with 6 Li and 6 Np, and corners with 6 Li.", "A distortion to a lower symmetry strains the crystal by up to 0.3% and shifts atoms by up to 0.01 Å, which is averaged out in the structure that is given.", "The band gap is indirect, from the zone-boundary point k = (0.5, 0, 0.5) to the zone-boundary point k = (0, 0.5, 1). Both edges of the gap belong to the majority spin. The least direct gap within one spin lies at the zone-boundary point k = (0, 0.5, 1). r²SCAN puts the filled 5f levels of neptunium too high and the empty ones too low, so the real gap may be much wider than r²SCAN's. Here k is in the reciprocal axes of the conventional cell.", "Its bands and formation energy have no values with spin–orbit coupling, since the further runs for that didn't find the crystal's gap again, even without the coupling. In r²SCAN their gaps are 0.15 eV with it and none without it, on their own k-mesh."]}, "run_times": {"relaxation_and_ground_state": ["The learned potential PET-OMat, first guess at the structure, which DFT may not use (4 atoms): 9 s on 4 vCPUs (AMD EPYC).", "r²SCAN single point, 20 runs (spin-polarised): from 20 s (4 atoms, 196 k-points, light settings) to 3.1 min (8 atoms, 128 k-points, light settings) on 4 vCPUs (Intel Xeon), summing to 25 min.", "r²SCAN single point, 7 runs (spin-polarised): from 27 s (16 atoms, 48 k-points, light settings) to 5.8 min (16 atoms, 216 k-points, light settings) on 16 vCPUs, summing to 13 min.", "r²SCAN relaxation, 2 runs (4 atoms, spin-polarised): 2.6 min (500 k-points, 6 steps) and 4.9 min (196 k-points, 10 steps) on 4 vCPUs (Intel Xeon).", "r²SCAN relaxation, 8 runs (spin-polarised): from 36 s (4 atoms, 500 k-points, 4 steps) to 26 min (16 atoms, 48 k-points, 9 steps) on 16 vCPUs, summing to 36 min.", "r²SCAN relaxation (16 atoms, 128 k-points, spin-polarised, 2 steps): 7.5 min on 32 vCPUs (Intel Xeon).", "r²SCAN relaxation, with its SCF unconverged, 2 runs (16 atoms, spin-polarised): 2.1 min (48 k-points) and 4.3 min (128 k-points) on 16 vCPUs (Intel Xeon).", "r²SCAN single point with band energies (4 atoms, 405 k-points, bands at 359 k-points, spin-polarised): 34 s on 16 vCPUs (Intel Xeon).", "r²SCAN single point with band energies, 2 runs (4 atoms, spin-polarised): 49 s (120 k-points, bands at 13 k-points) and 2.2 min (405 k-points, bands at 64 k-points) on 4 vCPUs (Intel Xeon).", "r²SCAN+SOC single point with band energies (4 atoms, 120 k-points, bands at 13 k-points): 2.6 min on 4 vCPUs (Intel Xeon).", "r²SCAN+SOC single point with band energies (4 atoms, 120 k-points, with a search for the band edges over many further k-points): 1.8 min on 16 vCPUs (Intel Xeon).", "Together these used 22 vCPU-hours."]}}